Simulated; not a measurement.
{"formula": "LiLa3GeS7", "space_group": "P6_3", "property": "band gap under pressure", "method": {"name": "r²SCAN, from cells of slightly less and more volume with the shape and atoms relaxed, at 0 K", "program": "dft", "known_error": "In our tests of r²SCAN on nine mostly stiff crystals without moments, the gap's dE/d ln V was on average 1.0 eV from the measured one and its dE/dP 7 meV per GPa, though a soft crystal's error per GPa can be many times that."}, "notes": ["The remaining notes are on the crystal's structure and ground state.", "The gap in r²SCAN is typically 20 to 30% too narrow, by our tests."], "caution": "Some of these results are doubtful; see the notes after them.", "structure": {"cell": {"a": 10.391, "c": 5.853}, "sites": [["Li", "2a", 0, 0, 0], ["La", "6c", 0.1258, 0.3569, 0.259], ["Ge", "2b", "1/3", "2/3", 0.8426], ["S", "2b", "1/3", "2/3", 0.4703], ["S", "6c", 0.0853, 0.2423, 0.7408], ["S", "6c", 0.1086, 0.5872, 0.9906]], "relaxed_in": "r²SCAN", "starting_structure": "a guess, made by putting other elements into another crystal's structure, and relaxing or resizing it with learned potentials"}, "values": {"gap_slope_with_pressure_meV_per_GPa": -23.7, "gap_slope_with_log_volume_eV": 1.51, "least_direct_gap_slope_with_log_volume_eV": 0.63, "hydrostatic_bulk_modulus_GPa": 63.9}, "ground_state": {"method": "r²SCAN", "program": "dft", "energy_above_hull_meV_per_atom": 0, "band_gap_eV": 2.33, "magnetic_order": "none"}, "notes_on_the_results": {"notes": ["With 2% less and more volume (steps of 0.02 in ln V), and the shape and atoms relaxed, the pressure changes by +1.33 and −1.22 GPa, which is a bulk modulus of 63.9 GPa. Each 1% of volume changes a by 0.33% and c by 0.34%.", "The r²SCAN gap changes by −32 meV when squeezed and by +29 meV when stretched, so dE/d ln V is 1.51 eV and dE/dP is −23.7 meV per GPa.", "The least direct gap changes by −13 meV when squeezed and by +12 meV when stretched, so its dE/d ln V is 0.63 eV and its dE/dP is −9.9 meV per GPa.", "A slope of under 1 eV in the volume is within the method's error, so even its sign is unsure."]}, "run_times": {"this_property": ["r²SCAN relaxation in a fixed cell, 7 runs (24 atoms, 112 k-points): from 23 s (3 steps) to 62 s (5 steps) on 16 vCPUs (Intel Xeon), summing to 5.2 min.", "r²SCAN single point with band energies, 3 runs (24 atoms, 36 k-points, bands at 33 k-points): 23 to 35 s each on 16 vCPUs (Intel Xeon), summing to 87 s.", "Together these used 1.8 vCPU-hours."]}}